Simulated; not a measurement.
{"formula": "Li2PbGeS4", "space_group": "I-42m", "property": "relaxed structure and ground state", "method": {"name": "r²SCAN0", "program": "dft", "in_general": "The crystal is relaxed with density functional theory in a plane-wave PAW code, using r²SCAN0, a hybrid of r²SCAN with a quarter of exact exchange, with spin. DFT starts from a learned potential's guess (PET-MAD or PET-OMat) where that lies near the starting structure, and from the starting structure too where the guess goes far. A few collinear magnetic orders are tried wherever a moment survives, and the relaxation keeps the starting symmetry unless such an order lowers it. All this is at 0 K, for perfectly ordered crystals, without zero-point energy, spin–orbit coupling, a Hubbard U or long-range dispersion forces. Here r²SCAN relaxes each crystal first and searches its magnetic orders. r²SCAN0 then relaxes it again on a coarser k-mesh, and its energy is corrected to the usual mesh by the change that r²SCAN shows between the two. In HSE06, where we tested it, that leaves an error of about 2 meV per atom in an insulator, and up to 20 in a metal. Where both functionals give a crystal no moments and a gap of over 0.15 eV, and r²SCAN shows that the coarser mesh displaces its structure, that is corrected in the same way.", "caveats": ["Spin–orbit coupling, which is left out, may narrow this gap. In our tests on 186 insulators with lead, pooled over methods from PBE and r²SCAN to hybrids and G₀W₀, it took 0.3 eV off the gap in the median, and up to 1.4."]}, "structure": {"cell": {"a": 6.504, "c": 7.82}, "sites": [["Li", "4d", 0, 0.5, 0.25], ["Pb", "2a", 0, 0, 0], ["Ge", "2b", 0, 0, 0.5], ["S", "8i", 0.1961, 0.1961, 0.3387]], "relaxed_in": "r²SCAN0", "starting_structure": "a measured one from the Crystallography Open Database", "before_relaxation": {"space_group": "I-42m", "cell": {"a": 6.522, "c": 7.76}, "sites": [["Li", "4d", 0, 0.5, 0.25], ["Pb", "2a", 0, 0, 0], ["Ge", "2b", 0, 0, 0.5], ["S", "8i", 0.197, 0.197, 0.3376]]}}, "values": {"volume_Å3_per_atom": 20.68, "density_g_per_cm3": 4.24, "formation_energy_eV_per_atom": -0.991, "band_gap_eV": 3.98, "least_direct_gap_eV": 4.02, "magnetic_order": "none"}, "measured": ["Measured at an unlisted temperature: a = 6.522 Å and c = 7.760 Å (Aitken et al., Chemistry of Materials, 2001; COD 4002652). The relaxed volume is 0.2% larger. In the measured cell, the relaxed fractional coordinates put every atom within 0.02 Å of its measured place."], "notes_on_the_results": {"notes": ["Relaxed Li₂PbGeS₄: space group I-42m, 8 atoms in the primitive cell, 20.68 Å³ per atom, 4.24 g/cm³", "Neighbours: Li has 4 S at 2.45 Å [LiS₄, with angles of 95 and 147°]. Pb has 8 S (4 at 3.07 and 4 at 3.20 Å) [PbS₈ triangular dodecahedron]. Ge has 4 S at 2.20 Å [GeS₄ tetrahedron]. S has 1 Ge at 2.20 Å, 2 Li at 2.45 Å and 2 Pb at 3.07 and 3.20 Å. The shortest Li–Pb distance is 3.79 Å, Li–Ge 3.79 Å, Li–Li 3.91 Å and Pb–Ge 3.91 Å.", "Formation energy: −0.991 eV per atom, from bcc Li (space group Im-3m), fcc Pb (space group Fm-3m), Ge (space group Fd-3m) and orthorhombic S₈ (space group Fddd).", "Magnetism: no moments.", "r²SCAN had relaxed the crystal to 20.93 Å³ per atom.", "Band gap (r²SCAN0): 3.98 eV, indirect, from the zone-boundary point k = (0.5, 0, 0.5) to a point near k = (0.71, 0, 0.13). The least direct gap is 4.02 eV, at a point near k = (0.69, 0, 0.17). Spin–orbit coupling, which is left out, may narrow this gap. In our tests on 186 insulators with lead, pooled over methods from PBE and r²SCAN to hybrids and G₀W₀, it took 0.3 eV off the gap in the median, and up to 1.4. On this structure r²SCAN's gap is 2.66 eV, and its least direct gap is 2.71 eV. Here k is in the reciprocal axes of the conventional cell."]}, "run_times": {"this_calculation": ["The learned potential PET-MAD, first guess at the structure, which DFT may not use (8 atoms): 10 s on 4 vCPUs (Intel Xeon).", "r²SCAN single point, 3 runs (8 atoms): from 5 s (3×3×3 k-mesh) to 11 s (75 k-points, spin-polarised) on 4 vCPUs, summing to 24 s.", "r²SCAN relaxation, 2 runs (8 atoms): 17 s (6×6×6 k-mesh, 3 steps) and 19 s (75 k-points, 7 steps) on 4 vCPUs (AMD EPYC).", "r²SCAN0 relaxation (8 atoms, 3×3×3 k-mesh, 4 steps): 25 s on 16 vCPUs (AMD EPYC).", "r²SCAN single point with band energies, 4 runs (8 atoms, 75 k-points): from 6 s (bands at 38 k-points) to 18 s (bands at 60 k-points) on 4 vCPUs, summing to 43 s.", "r²SCAN0 single point with band energies (8 atoms, 75 k-points, bands at 6 k-points): 47 s on 16 vCPUs (AMD EPYC).", "Together these used 27 vCPU-minutes."]}}